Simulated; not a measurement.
{"formula": "Ba2Pt4Zn3Sn", "space_group": "P-4m2", "property": "plasma frequency and Fermi velocity", "method": {"name": "r²SCAN", "program": "The DFT code and BoltzTraP2 26.3.1", "known_error": "In our tests on 28 metals, its plasma frequencies missed the measured ones by 13% in the median and were mostly too high, most of all in the magnets Fe and FeSn, at 1.7 and 2.6 times the measured."}, "notes": ["BoltzTraP2 interpolated the bands from 637 irreducible k-points. The sums over the Fermi surface are at 300 K, without spin–orbit coupling. The plasma frequency is Drude's, unscreened. All electrons are taken to have one mean free path λ, which isn't calculated. Correlations that make electrons heavier are left out."], "structure": {"cell": {"a": 4.489, "c": 10.684}, "sites": [["Ba", "2g", 0, 0.5, 0.2353], ["Pt", "1a", 0, 0, 0], ["Pt", "1b", 0.5, 0.5, 0], ["Pt", "2g", 0, 0.5, 0.6335], ["Zn", "1c", 0.5, 0.5, 0.5], ["Zn", "2g", 0, 0.5, 0.8789], ["Sn", "1d", 0, 0, 0.5]], "relaxed_in": "r²SCAN", "starting_structure": "a calculated one from the Alexandria database"}, "values": {"plasma_frequency_eV": 4.27, "rms_fermi_velocity_1e5_m_per_s": 6.04, "resistivity_times_mean_free_path_1e-16_ohm_m2": 17.2, "lowest_plasma_frequency_eV": 2.43, "highest_plasma_frequency_eV": 4.94, "resistivity_times_mean_free_path_along_best_axis_1e-16_ohm_m2": 13.1, "resistivity_times_mean_free_path_along_worst_axis_1e-16_ohm_m2": 47.8}, "ground_state": {"method": "r²SCAN", "program": "dft", "energy_above_hull_meV_per_atom": 75, "magnetic_order": "none"}, "notes_on_the_results": {"notes": ["The plasma frequency is 4.94 eV in the ab plane and 2.43 along c, with a root mean square of 4.27. On their own k-mesh, these sums have 0.41 states per eV and atom at the Fermi level.", "The resistivity times λ is 13.1 × 10⁻¹⁶ Ω m² in the ab plane and 47.8 along c, with a harmonic mean of 17.2."]}, "run_times": {"this_property": ["r²SCAN single point with band energies (10 atoms, 196 k-points, bands at 50 k-points): 33 s on 4 vCPUs (Intel Xeon).", "r²SCAN single point with band energies, 6 runs (10 atoms, 196 k-points): from 10 s (bands at 252 k-points) to 68 s (bands at 320 k-points) on 16 vCPUs, summing to 3.1 min.", "BoltzTraP2, band interpolation and Boltzmann transport, 4 runs (10 atoms, 8 bands): from 5 s (50 irreducible k-points) to 9 s (637 irreducible k-points) on 4 vCPUs (Intel Xeon), summing to 26 s.", "Together these used 54 vCPU-minutes."]}}